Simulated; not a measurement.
{"formula": "Cs3RbMn2Cl9", "space_group": "P-3m1", "property": "electric field gradients and quadrupole couplings", "method": {"name": "r²SCAN+U+rVV10 (U = 1.7 eV on Mn)", "program": "dft", "known_error": "In our tests on 74 crystals, none a known magnet or with a U, 83 quadrupole couplings lay typically 10% from the measured ones, but small ones can be far off, and in four salts with nearly degenerate d orbitals Fe's Mössbauer splittings were mostly 1.6 to 3 times too large."}, "notes": ["The gradients are for atoms at rest. Vzz is the tensor's principal value of largest size. A coupling is the size of eQVzz/h, for the isotope's tabulated quadrupole moment Q (Stone, IAEA, INDC(NDS)-0833, 2021). A site's number counts its element's sites in the structure's order.", "The gradients are those of the magnetic state, whose order, uneven filling of the orbitals or slight distortion can give a site a gradient or an asymmetry that the structure's symmetry forbids. Where it makes a site's atoms differ, the largest is given. An NQR line leaves out the hyperfine field of that order, which would split it.", "The remaining notes are on the crystal's structure and ground state.", "r²SCAN+U+rVV10 can choose the wrong magnetic order, or give one to a crystal that really has none."], "caution": "Some of these results are doubtful; see the notes after them.", "values": {"sites": {"Cs1": {"Vzz_1e21_V_per_m2": -2.11, "asymmetry": 0.0, "isotope": "133Cs", "quadrupole_coupling_size_MHz": 0.175, "highest_NQR_line_MHz": 0.037}, "Cs2": {"Vzz_1e21_V_per_m2": 4.95, "asymmetry": 0.0, "isotope": "133Cs", "quadrupole_coupling_size_MHz": 0.411, "highest_NQR_line_MHz": 0.088}, "Rb": {"Vzz_1e21_V_per_m2": -4.79, "asymmetry": 0.0, "isotope": "87Rb", "quadrupole_coupling_size_MHz": 15.5, "highest_NQR_line_MHz": 7.73}, "Mn": {"Vzz_1e21_V_per_m2": 0.84, "asymmetry": 0.0, "isotope": "55Mn", "quadrupole_coupling_size_MHz": 6.68, "highest_NQR_line_MHz": 2.0}, "Cl1": {"Vzz_1e21_V_per_m2": 15.8, "asymmetry": 0.05, "Vzz_axis": "towards a neighbouring Mn", "isotope": "35Cl", "quadrupole_coupling_size_MHz": 31.3, "highest_NQR_line_MHz": 15.6}, "Cl2": {"Vzz_1e21_V_per_m2": 9.48, "asymmetry": 0.07, "Vzz_axis": "towards a neighbouring Mn", "isotope": "35Cl", "quadrupole_coupling_size_MHz": 18.7, "highest_NQR_line_MHz": 9.37}}}, "structure": {"cell": {"a": 7.279, "c": 9.845}, "sites": [["Cs", "1a", 0, 0, 0], ["Cs", "2d", "1/3", "2/3", 0.3026], ["Rb", "1b", 0, 0, 0.5], ["Mn", "2d", "1/3", "2/3", 0.8503], ["Cl", "3e", 0.5, 0, 0], ["Cl", "6i", 0.1759, 0.8241, 0.715]], "relaxed_in": "r²SCAN+U+rVV10 (U = 1.7 eV on Mn)", "starting_structure": "a calculated one from the Alexandria database"}, "ground_state": {"method": "r²SCAN+U+rVV10", "program": "dft", "energy_above_hull_meV_per_atom": 34, "magnetic_order": "ferromagnetic", "kind_of_order_is_decided_in_this_method": false}, "notes_on_the_results": {"notes": ["By Löwdin's projections, Cl1's p orbital along the axis of Vzz holds 1.73 electrons, and the two across it 1.89 each on average; Cl2's p orbital along the axis of Vzz holds 1.78 electrons, and the two across it 1.90 each on average. These counts move charge from anions to cations, so they compare only between sites with like neighbours, and to about 0.03 electron. In our tests an imbalance of under 0.2 electron followed the gradient poorly.", "At Cs1, Cs2, Rb and Mn, a coarser mesh of k-points may change the gradient by up to a quarter, or by 0.04 × 10²¹ V/m² where it is small.", "The remaining notes are on the crystal's structure and ground state.", "The magnetic order is undecided, since the lowest states are too close to rank with confidence.", "The electrons with a U may settle in several states, and this is the lowest that a search found in this cell.", "The ground state's Fermi level lies about 0.2 eV below a gap of about 3.3 eV, with 1 hole between them for every 15 atoms.", "The crystal comes out as a metal with its U, which suits insulators: a U favours moments, and an order of charges or orbitals that would open a gap can be missed."]}, "run_times": {"this_property": ["r²SCAN+U+rVV10 single point with electric field gradients, 2 runs (15 atoms, spin-polarised): 17 s (240 k-points) and 26 s (525 k-points) on 16 vCPUs (AMD EPYC).", "r²SCAN+U+rVV10 single point (15 atoms, 288 k-points, spin-polarised): 55 s on 16 vCPUs (Intel Xeon).", "Together these used 26 vCPU-minutes."]}}